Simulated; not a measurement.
{"material": "amorphous SiO₂/largely crystalline HfO₂ with an oxide layer of 75% Al and 25% Ti", "family": "dipole layers between amorphous silica and largely crystalline hafnia", "design": {"dopant": "Al", "codopant": "Ti", "share": 25}, "added_cations_1e14_per_cm2": {"Al": 5.44, "Ti": 1.81}, "method": "Learned potentials made this structure. NEP89 quenched the two films, and PET-MAD relaxed them, and then, with every mass set to 25 u, melted the middle of the stack at 5000 K, held it at 3200 K for 4.5 ps, cooled it to 1400 K in 9 ps and then to 100 K, and relaxed it. r²SCAN at 500 eV (PAW, Γ point, dipole correction) then relaxed it for up to 12 steps, towards 0.12 eV/Å. Atoms tagged 0 stayed where the potentials put them, and those tagged 2 moved as one body. The undoped stacks' and crystalline oxides' values were calculated beforehand in the DFT code, with the same PAW files. A threshold shift is the vacuum step of a blank, which is the same stack with a layer of HfO₂, less this stack's.", "check_against_measurements": "This method missed its check: for six elements, differences between mean shifts were 0.32 V off, where 0.25 was allowed and predicting no change gives 0.44. That supports a large change's direction, and not its size. The other quantities are unchecked. Measured with Al alone, in other stacks: +40 mV for each 10¹⁴/cm² (Suarez-Segovia et al., IEEE Electron Device Letters), and +0.12 V for 0.56 nm of its oxide (Zheng et al., IEEE Transactions on Electron Devices, 2022). Measured with Ti alone, in other stacks: about +0.25 V for 1 nm of its oxide (Maeng et al., Applied Physics Letters 96, 082905, 2010).", "limits": "There is no silicon channel, gate metal or fixed charge, and the layer was put at the interface by hand. The potentials have no explicit long-range electrostatics. PET-MAD's energies favour large dipoles more than r²SCAN's do, so it probably exaggerates differences between layers. The slab's free faces can set its gap. The melt's height is fixed by an assumed volume for each oxide, which the added thickness mostly repeats.", "note": "This is one small glass. Its step scatters from glass to glass by 0.6 to 1.2 V, depending on the layer, so only the mean of many is a prediction. A state's shares are as the DFT code divides it among the atoms, and another division would give other shares.", "zero_of_the_shifts": "The blank only adds HfO₂ to HfO₂, which should shift nothing, yet its vacuum step lies 0.26 ± 0.05 V from that of the stack with no layer, for an unknown cause. So the zero of these shifts is unsure by about that much, and those from the blank were mostly more negative than the measured ones.", "threshold_shift_of_all_cells_V": {"mean": 0.167, "standard_error": 0.069, "cells": 128, "mean_from_the_stack_with_no_layer": 0.431}, "r2SCAN": {"vacuum_step_hafnia_less_silica_eV": -1.602, "slab_gap_eV": 4.228, "highest_filled_state_shares": {"O": 0.95, "Si": 0.0, "Hf": 0.04, "Al": 0.01, "Ti": 0.0}, "lowest_empty_state_shares": {"O": 0.21, "Si": 0.01, "Hf": 0.02, "Al": 0.02, "Ti": 0.74}, "threshold_shift_V": 0.595, "largest_force_left_eV_per_angstrom": 0.074, "dopants": {"Al": {"effective_coordination_number": 4.66, "oxygen_bond_angstrom": 1.827, "share_of_its_oxygens_on_Si": 0.14, "share_of_its_oxygens_on_Hf": 0.67}, "Ti": {"effective_coordination_number": 3.62, "oxygen_bond_angstrom": 1.807, "share_of_its_oxygens_on_Si": 0.43, "share_of_its_oxygens_on_Hf": 0.14}}, "Si_O_Si_bridges": 44, "oxygens_on_one_Si": 8, "O_O_bonds": 0}, "structure_from_the_learned_potentials": {"cell_angstrom": [10.5, 10.5, 29.0], "elements": "O Si O Si O O O O O O Si O Si O O O O Si O Si O O O Si O O Si O O O O Si Si Si O O Si O Si O O O O O O O Si Si Si O Si O Si Si O Si O O O O Si O Si Si O O O O O O Si O O Hf O O Hf Hf Hf Hf O Hf O O Hf O Hf Hf Hf Hf O Hf O O O Hf O O Hf Hf O O O O O O O O O O O Hf Hf O O O O O Hf O Hf Hf O Hf Hf O O O Hf O O O O O O O Hf O O O O O O O O O Al O O O O O Al O Ti O O Al Al O Al O O Al Ti", "tags": "011100111010010010100100011001100000111000110001110100000111101111111011211212222112122221111221122112222122121211212221211211122221121111121211111111111111111111111", "positions_angstrom": [[3.092, 1.121, 7.809], [8.845, 8.763, 10.703], [5.496, 5.871, 9.697], [5.655, 0.303, 12.702], [2.183, 6.984, 6.017], [3.866, 6.94, 8.058], [1.457, 2.227, 9.761], [10.103, 8.03, 10.028], [2.09, 0.996, 12.058], [9.058, 6.115, 8.727], [2.794, 10.176, 11.371], [5.565, 9.463, 7.65], [1.804, 0.98, 8.774], [0.394, 5.384, 10.359], [3.583, 2.873, 5.995], [0.832, 9.074, 6.656], [8.602, 2.18, 10.88], [8.568, 6.41, 7.216], [2.365, 10.305, 9.794], [7.041, 9.083, 8.212], [3.903, 4.361, 8.292], [3.601, 6.912, 13.561], [1.005, 6.893, 8.329], [4.42, 4.039, 6.777], [9.868, 6.897, 6.327], [2.738, 8.329, 16.038], [5.089, 2.881, 11.471], [9.535, 0.22, 5.648], [8.294, 2.97, 8.277], [9.456, 1.05, 13.176], [4.438, 10.221, 11.785], [8.001, 0.454, 6.181], [0.483, 0.132, 6.383], [3.167, 1.306, 6.204], [6.786, 10.088, 5.443], [8.024, 4.979, 6.594], [0.33, 4.987, 11.923], [9.316, 5.282, 12.409], [8.343, 6.573, 12.712], [7.524, 7.674, 7.458], [7.779, 2.079, 6.002], [0.487, 0.898, 7.829], [7.46, 8.822, 9.783], [8.659, 2.714, 14.925], [7.997, 10.326, 7.71], [5.934, 3.531, 6.984], [3.774, 6.914, 6.414], [7.653, 2.968, 9.836], [1.969, 2.438, 11.284], [9.381, 10.262, 10.914], [7.532, 3.424, 6.926], [5.508, 4.362, 11.897], [3.947, 5.738, 9.165], [5.308, 9.598, 6.053], [4.627, 8.132, 5.702], [0.841, 7.464, 6.805], [4.285, 0.281, 5.636], [6.093, 2.415, 10.233], [5.776, 10.459, 14.296], [8.778, 8.041, 12.154], [8.634, 0.856, 11.812], [4.343, 5.45, 5.95], [10.406, 6.577, 9.426], [6.374, 5.334, 10.918], [7.602, 4.506, 10.276], [1.243, 6.038, 12.731], [0.976, 3.483, 12.04], [3.092, 6.042, 10.5], [7.12, 0.251, 12.044], [1.712, 0.873, 5.571], [9.412, 1.286, 14.788], [3.523, 2.915, 11.127], [3.669, 3.161, 21.551], [6.401, 8.194, 18.237], [8.456, 0.085, 15.41], [8.87, 8.407, 23.505], [1.052, 8.482, 17.724], [10.166, 3.156, 23.133], [2.255, 8.409, 22.032], [4.918, 3.157, 23.135], [6.39, 10.157, 21.743], [5.053, 4.916, 16.719], [6.159, 1.399, 16.505], [8.919, 6.656, 21.547], [9.014, 10.204, 19.393], [8.869, 1.409, 23.505], [10.166, 6.656, 23.133], [10.168, 10.156, 23.134], [7.504, 1.406, 22.03], [1.265, 4.852, 17.452], [7.83, 3.092, 17.84], [3.616, 2.983, 19.383], [5.219, 3.543, 18.252], [8.918, 10.155, 21.548], [3.621, 8.409, 23.508], [8.787, 4.084, 16.267], [2.416, 10.26, 17.757], [3.62, 4.913, 23.509], [2.254, 4.91, 22.034], [3.513, 6.817, 19.446], [10.449, 5.162, 16.07], [0.811, 4.907, 23.555], [3.62, 1.41, 23.508], [8.87, 4.908, 23.506], [1.141, 6.658, 21.744], [8.137, 6.585, 14.266], [8.92, 3.157, 21.547], [6.063, 8.406, 23.553], [10.24, 1.429, 19.401], [6.392, 3.156, 21.744], [10.154, 8.338, 19.278], [4.918, 10.156, 23.134], [0.845, 1.447, 17.582], [4.899, 8.548, 19.567], [6.062, 1.406, 23.556], [5.151, 9.511, 16.999], [1.141, 3.157, 21.746], [1.141, 10.159, 21.745], [7.505, 4.906, 22.03], [7.642, 1.468, 19.774], [2.253, 1.408, 22.034], [8.995, 6.588, 19.447], [2.404, 8.532, 19.88], [7.504, 8.407, 22.03], [3.723, 10.196, 19.477], [10.307, 5.074, 19.049], [7.298, 8.468, 15.995], [3.669, 10.158, 21.55], [4.917, 6.656, 23.133], [6.39, 6.656, 21.743], [3.67, 6.66, 21.549], [2.871, 4.871, 19.834], [7.641, 8.418, 19.931], [0.812, 8.407, 23.557], [6.944, 6.444, 11.896], [2.499, 1.356, 19.948], [9.108, 3.233, 19.392], [2.307, 3.018, 17.818], [7.89, 4.875, 19.99], [0.812, 1.406, 23.557], [10.272, 3.149, 17.535], [6.062, 4.906, 23.555], [7.848, 6.827, 17.873], [3.507, 0.884, 15.511], [10.234, 8.055, 16.389], [3.062, 5.439, 16.289], [6.4, 2.053, 18.296], [7.704, 9.896, 17.833], [5.253, 6.725, 15.613], [5.055, 6.417, 18.247], [10.199, 10.216, 17.621], [4.74, 3.502, 15.302], [3.507, 6.906, 15.312], [4.966, 1.248, 19.119], [2.659, 6.952, 12.1], [0.309, 1.298, 15.614], [7.036, 5.07, 16.122], [8.963, 9.236, 16.506], [6.619, 10.184, 15.985], [2.293, 8.734, 11.853], [7.013, 6.785, 15.523], [5.276, 1.932, 12.851], [1.85, 6.69, 18.2], [3.532, 9.85, 16.363], [4.964, 1.8, 15.084]]}, "structure_after_r2SCAN": {"cell_angstrom": [10.5, 10.5, 29.0], "elements": "O Si O Si O O O O O O Si O Si O O O O Si O Si O O O Si O O Si O O O O Si Si Si O O Si O Si O O O O O O O Si Si Si O Si O Si Si O Si O O O O Si O Si Si O O O O O O Si O O Hf O O Hf Hf Hf Hf O Hf O O Hf O Hf Hf Hf Hf O Hf O O O Hf O O Hf Hf O O O O O O O O O O O Hf Hf O O O O O Hf O Hf Hf O Hf Hf O O O Hf O O O O O O O Hf O O O O O O O O O Al O O O O O Al O Ti O O Al Al O Al O O Al Ti", "tags": "011100111010010010100100011001100000111000110001110100000111101111111011211212222112122221111221122112222122121211212221211211122221121111121211111111111111111111111", "positions_angstrom": [[3.092, 1.121, 7.809], [8.814, 8.74, 10.738], [5.501, 5.91, 9.674], [5.564, 0.381, 12.535], [2.183, 6.984, 6.017], [3.866, 6.94, 8.058], [1.43, 2.234, 9.739], [10.079, 7.948, 10.143], [2.127, 1.056, 12.011], [9.058, 6.115, 8.727], [2.758, 10.205, 11.32], [5.565, 9.463, 7.65], [1.804, 0.98, 8.774], [0.409, 5.35, 10.346], [3.583, 2.873, 5.995], [0.832, 9.074, 6.656], [8.556, 2.198, 10.802], [8.568, 6.41, 7.216], [2.293, 10.274, 9.76], [7.041, 9.083, 8.212], [3.903, 4.361, 8.292], [3.68, 6.983, 13.476], [1.005, 6.893, 8.329], [4.42, 4.039, 6.777], [9.868, 6.897, 6.327], [2.374, 8.531, 15.719], [5.027, 2.995, 11.331], [9.535, 0.22, 5.648], [8.294, 2.97, 8.277], [9.438, 1.114, 13.031], [4.412, 10.262, 11.576], [8.001, 0.454, 6.181], [0.483, 0.132, 6.383], [3.167, 1.306, 6.204], [6.786, 10.088, 5.443], [8.024, 4.979, 6.594], [0.345, 5.026, 11.926], [9.341, 5.382, 12.413], [8.328, 6.624, 12.762], [7.524, 7.674, 7.458], [7.779, 2.079, 6.002], [0.487, 0.898, 7.829], [7.45, 8.793, 9.783], [8.45, 2.955, 14.553], [7.997, 10.326, 7.71], [5.934, 3.531, 6.984], [3.774, 6.914, 6.414], [7.625, 3.023, 9.796], [1.945, 2.494, 11.248], [9.339, 10.253, 10.843], [7.532, 3.424, 6.926], [5.491, 4.432, 11.845], [3.947, 5.738, 9.165], [5.308, 9.598, 6.053], [4.627, 8.132, 5.702], [0.841, 7.464, 6.805], [4.285, 0.281, 5.636], [6.04, 2.519, 10.115], [5.475, 10.573, 14.107], [8.718, 8.128, 12.25], [8.585, 0.871, 11.703], [4.343, 5.45, 5.95], [10.409, 6.554, 9.431], [6.391, 5.396, 10.895], [7.615, 4.552, 10.27], [1.286, 6.069, 12.718], [0.96, 3.51, 12.05], [3.081, 6.059, 10.481], [7.062, 0.309, 11.97], [1.712, 0.873, 5.571], [9.195, 1.512, 14.58], [3.463, 3.056, 11.018], [3.078, 3.376, 21.16], [5.76, 8.3, 17.8], [8.131, 0.422, 15.184], [8.279, 8.622, 23.115], [0.598, 8.723, 17.41], [9.575, 3.371, 22.743], [1.664, 8.624, 21.642], [4.327, 3.372, 22.745], [5.799, 10.372, 21.353], [4.722, 5.05, 16.501], [5.74, 1.597, 16.233], [8.328, 6.871, 21.157], [8.467, 10.405, 19.017], [8.278, 1.624, 23.115], [9.575, 6.871, 22.743], [9.577, 10.37, 22.744], [6.912, 1.622, 21.639], [0.88, 5.045, 17.147], [7.413, 3.277, 17.452], [3.141, 3.18, 19.033], [4.82, 3.729, 18.028], [8.327, 10.37, 21.158], [3.03, 8.624, 23.118], [8.446, 4.335, 15.874], [1.981, 10.479, 17.375], [3.029, 5.128, 23.119], [1.663, 5.125, 21.643], [2.97, 7.001, 19.094], [10.172, 5.34, 15.706], [0.22, 5.122, 23.165], [3.029, 1.625, 23.118], [8.279, 5.123, 23.116], [0.55, 6.874, 21.354], [8.034, 6.488, 14.314], [8.329, 3.372, 21.157], [5.472, 8.621, 23.163], [9.662, 1.66, 19.122], [5.801, 3.371, 21.354], [9.598, 8.517, 18.911], [4.327, 10.371, 22.744], [0.433, 1.674, 17.439], [4.322, 8.74, 19.152], [5.471, 1.621, 23.166], [4.716, 9.731, 16.667], [0.55, 3.372, 21.356], [0.55, 10.374, 21.355], [6.914, 5.122, 21.64], [7.068, 1.657, 19.399], [1.662, 1.623, 21.644], [8.415, 6.818, 19.048], [1.839, 8.765, 19.502], [6.912, 8.622, 21.64], [3.206, 10.406, 19.103], [9.76, 5.344, 18.672], [7.012, 8.735, 15.483], [3.078, 10.373, 21.16], [4.326, 6.871, 22.743], [5.799, 6.871, 21.353], [3.079, 6.874, 21.159], [2.276, 5.056, 19.436], [7.041, 8.545, 19.514], [0.221, 8.622, 23.167], [6.962, 6.494, 11.882], [1.91, 1.575, 19.516], [8.608, 3.5, 19.017], [1.929, 3.215, 17.435], [7.327, 5.104, 19.59], [0.221, 1.621, 23.167], [9.871, 3.393, 17.257], [5.471, 5.12, 23.165], [7.368, 7.023, 17.334], [3.143, 1.071, 15.1], [9.855, 8.312, 16.016], [2.78, 5.675, 16.08], [5.952, 2.241, 17.979], [7.219, 10.055, 17.452], [5.019, 7.098, 15.788], [4.634, 6.472, 18.172], [9.756, 10.437, 17.364], [4.318, 3.676, 15.051], [3.299, 7.142, 15.184], [4.438, 1.446, 18.781], [2.672, 7.007, 12.054], [0.042, 1.524, 15.46], [6.589, 5.14, 15.777], [8.576, 9.468, 16.131], [6.271, 10.395, 15.742], [2.262, 8.792, 11.884], [6.831, 6.962, 15.493], [5.181, 2.011, 12.662], [1.354, 6.918, 17.83], [3.11, 10.082, 15.988], [4.612, 1.994, 14.773]]}, "run_times": ["melt and quench of 2 cells with the learned potential PET-MAD, 64 runs (165 atoms): 2,324 to 6,083 s each on 4 vCPUs (AMD EPYC, Intel Xeon).", "r²SCAN relaxation, 128 runs (165 atoms): 109 to 715 s each on 16 vCPUs (AMD EPYC, Intel Xeon).", "HSE06 single point, 4 runs (165 atoms): 461 to 932 s each on 16 vCPUs (AMD EPYC, Intel Xeon)."]}